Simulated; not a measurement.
{"material": "β-Al₀.₅In₀.₅GaO₃/β-Al₀.₂₅Ga₁.₇₅O₃ on β-Al₀.₂₅Ga₁.₇₅O₃(010)", "family": "junctions of β-Ga₂O₃'s alloys", "design": {"substrate": "beta-Al0.25Ga1.75O3", "face": "010", "first": "beta-Al0.5In0.5GaO3", "second": "beta-Al0.25Ga1.75O3"}, "junction": "β-Al₀.₅In₀.₅GaO₃/β-Al₀.₂₅Ga₁.₇₅O₃ on β-Al₀.₂₅Ga₁.₇₅O₃(010)", "structure": "β-gallia", "substrate": "β-Al₀.₂₅Ga₁.₇₅O₃", "face": "(010)", "method": {"program": "dft", "version": "0.2.0 for most permittivities and relaxations of superlattices", "settings": "PAW at 520 eV. Each layer is relaxed in r²SCAN as a strained bulk crystal. Its band edges are those of a dielectric-dependent hybrid, which is PBE0 with its share of exact exchange set once to the inverse of the layer's electronic permittivity in r²SCAN. r²SCAN adds the shifts from a finer k-mesh and from spin–orbit coupling. The potentials at the atoms of an r²SCAN superlattice line up the two layers, whose middles are held while the interfaces relax, and the barriers are the mean of its two interfaces'."}, "check_against_measurements": {"summary": "The barrier for electrons was compared with 10 measured junctions of β-(Al,Ga)₂O₃ on β-Ga₂O₃ (Bhuiyan et al., 2020, 2021 and 2023; Wakabayashi et al., 2018), each a valence offset from photoemission plus measured gaps, with up to 52% Al, which was rounded to eighths. Its mean error was 0.07 eV in a value and 0.12 eV in a change between two junctions, but nine of the ten come from one laboratory and are uncertain by 0.15 to 0.2 eV, and four are on (100), which isn't offered here since its calculated value depends by up to 0.2 eV on where the alloy's cell is cut. The barrier for holes, on which the type of alignment rests, failed its check, and the face's effect, alloys with In or more Al, other substrates and the gaps are unchecked.", "properties": {"barrier for electrons": {"bar": "met", "least_change_taken_as_resolved": "0.2 eV"}}, "failed": {"barrier for holes": "an error in a change of 0.133 eV, against a bar of 0.06 and 0.125 for predicting no change"}}, "warnings": "An alloy is one small ordered cell, the interfaces are undoped, and the atoms don't vibrate. Whether a layer could be grown, or would relax its strain, separate or take another structure, is untested.", "definitions": "The barrier for electrons is the second layer's conduction edge less the first's, and that for holes is the first's valence edge less the second's. Of the four methods, the last is the result, and the only one that the check against measurements speaks of. The substrate only sets the lattice in the plane. Strain is positive under tension, against a lattice that in an alloy is interpolated linearly between calculated ones.", "barriers_from_the_first_layer_into_the_second_eV": {"r²SCAN": {"electrons": 0.349, "holes": 0.23}, "HSE06": {"electrons": 0.398, "holes": 0.249}, "dielectric-dependent hybrid": {"electrons": 0.392, "holes": 0.228}, "that hybrid with spin–orbit coupling": {"electrons": 0.392, "holes": 0.227}}, "calculated_alignment": "straddling (type I)", "layers": [{"material": "β-Al₀.₅In₀.₅GaO₃", "is_an_ordered_model_of_an_alloy": true, "strains_along_the_cell_vectors_in_the_plane_percent": [-1.4, -2.46], "principal_strains_in_the_plane_percent": [-3.11, -1.13], "strain_along_the_growth_percent": 1.47, "mean_bonds_A": {"In–O": 2.125, "Al–O": 1.961, "Ga–O in tetrahedra": 1.837}, "electronic_permittivity_r2scan": 3.62, "share_of_exact_exchange": 0.277, "orbitals_of_the_edges_r2scan": {"valence": {"O 2p": 0.985, "Ga 3d": 0.01}, "conduction": {"O 2s": 0.281, "O 2p": 0.094, "In 5s": 0.207, "In 5p": 0.013, "Al 3s": 0.073, "Ga 4s": 0.317, "Ga 4p": 0.012}}, "gap_eV": {"r²SCAN": 2.631, "HSE06": 3.704, "dielectric-dependent hybrid": 4.689, "that hybrid with spin–orbit coupling": 4.691}, "structure_before_relaxing_A": {"symbols": ["O", "O", "O", "O", "O", "O", "O", "O", "O", "O", "O", "O", "In", "In", "Al", "Al", "Ga", "Ga", "Ga", "Ga"], "cell": [[5.785, 0.0, 0.0], [-2.9179, 11.843862, 0.0], [0.0, 0.0, 3.140177]], "positions": [[0.154896, 1.954237, 0.0], [2.752158, 2.048988, 0.0], [0.039466, 5.874555, 0.0], [2.827633, 5.969306, 0.0], [0.114941, 9.794874, 0.0], [2.712203, 9.889625, 0.0], [4.286583, 0.047375, 1.570088], [1.573892, 3.872943, 1.570088], [4.171153, 3.967694, 1.570088], [-1.304054, 7.876168, 1.570088], [1.293208, 7.970919, 1.570088], [-1.419484, 11.796486, 1.570088], [2.976424, 4.026913, 0.0], [-0.109324, 7.816949, 0.0], [1.349626, 1.895018, 1.570088], [1.517474, 9.948844, 1.570088], [4.336464, 1.065948, 0.0], [-1.469364, 10.777914, 0.0], [-0.010414, 4.855983, 1.570088], [2.877514, 6.987878, 1.570088]]}, "structure_after_relaxing_A": {"symbols": ["O", "O", "O", "O", "O", "O", "O", "O", "O", "O", "O", "O", "In", "In", "Al", "Al", "Ga", "Ga", "Ga", "Ga"], "cell": [[5.785, 0.0, 0.0], [-2.9179, 11.843862, 0.0], [0.0, 0.0, 3.145657]], "positions": [[0.189164, 1.822475, 0.0], [2.667017, 1.848464, 0.0], [0.057012, 5.739548, 0.0], [2.810088, 6.104313, 0.0], [0.200083, 9.995397, 0.0], [2.677936, 10.021386, 0.0], [4.326392, 0.047784, 1.572829], [1.47688, 3.6775, 1.572829], [4.273109, 3.82631, 1.572829], [-1.406009, 8.017552, 1.572829], [1.39022, 8.166361, 1.572829], [-1.459293, 11.796078, 1.572829], [2.935683, 3.978093, 0.0], [-0.068583, 7.865769, 0.0], [1.294786, 1.757422, 1.572829], [1.572313, 10.08644, 1.572829], [4.327583, 1.006101, 0.0], [-1.460483, 10.837761, 0.0], [0.007031, 4.76634, 1.572829], [2.860069, 7.077522, 1.572829]]}}, {"material": "β-Al₀.₂₅Ga₁.₇₅O₃", "is_an_ordered_model_of_an_alloy": true, "strains_along_the_cell_vectors_in_the_plane_percent": [0.0, 0.0], "principal_strains_in_the_plane_percent": [0.0, 0.0], "strain_along_the_growth_percent": -0.18, "mean_bonds_A": {"Al–O": 1.942, "Ga–O": 1.993, "Ga–O in tetrahedra": 1.843}, "electronic_permittivity_r2scan": 3.66, "share_of_exact_exchange": 0.273, "orbitals_of_the_edges_r2scan": {"valence": {"O 2p": 0.985, "Ga 4p": 0.005, "Ga 3d": 0.006}, "conduction": {"O 2s": 0.314, "O 2p": 0.026, "Al 3s": 0.039, "Ga 4s": 0.607, "Ga 4p": 0.013}}, "gap_eV": {"r²SCAN": 3.211, "HSE06": 4.351, "dielectric-dependent hybrid": 5.309, "that hybrid with spin–orbit coupling": 5.31}, "structure_before_relaxing_A": {"symbols": ["O", "O", "O", "O", "O", "O", "O", "O", "O", "O", "O", "O", "Al", "Ga", "Ga", "Ga", "Ga", "Ga", "Ga", "Ga"], "cell": [[5.785, 0.0, 0.0], [-2.9179, 11.843862, 0.0], [0.0, 0.0, 3.023]], "positions": [[0.154896, 1.954237, 0.0], [2.752158, 2.048988, 0.0], [0.039466, 5.874555, 0.0], [2.827633, 5.969306, 0.0], [0.114941, 9.794874, 0.0], [2.712203, 9.889625, 0.0], [4.286583, 0.047375, 1.5115], [1.573892, 3.872943, 1.5115], [4.171153, 3.967694, 1.5115], [-1.304054, 7.876168, 1.5115], [1.293208, 7.970919, 1.5115], [-1.419484, 11.796486, 1.5115], [2.976424, 4.026913, 0.0], [-0.109324, 7.816949, 0.0], [1.349626, 1.895018, 1.5115], [1.517474, 9.948844, 1.5115], [4.336464, 1.065948, 0.0], [-1.469364, 10.777914, 0.0], [-0.010414, 4.855983, 1.5115], [2.877514, 6.987878, 1.5115]]}, "structure_after_relaxing_A": {"symbols": ["O", "O", "O", "O", "O", "O", "O", "O", "O", "O", "O", "O", "Al", "Ga", "Ga", "Ga", "Ga", "Ga", "Ga", "Ga"], "cell": [[5.785, 0.0, 0.0], [-2.9179, 11.843862, 0.0], [0.0, 0.0, 3.017484]], "positions": [[0.157082, 1.990999, 0.0], [2.77587, 2.116999, 0.0], [0.026928, 5.853687, 0.0], [2.831387, 5.894978, 0.0], [0.114387, 9.785463, 0.0], [2.722528, 9.902598, 0.0], [4.29579, 0.057468, 1.508742], [1.608932, 3.893944, 1.508742], [4.114843, 3.992403, 1.508742], [-1.323788, 7.848258, 1.508742], [1.297678, 7.954128, 1.508742], [-1.413045, 11.827394, 1.508742], [2.962351, 4.040322, 0.0], [-0.109235, 7.778723, 0.0], [1.374997, 1.91109, 1.508742], [1.513877, 9.958215, 1.508742], [4.33982, 1.100389, 0.0], [-1.459147, 10.781283, 0.0], [-0.02691, 4.808947, 1.508742], [2.86665, 6.941329, 1.508742]]}}], "superlattice": {"thicknesses_A": {"β-Al₀.₂₅Ga₁.₇₅O₃": 10.6, "β-Al₀.₅In₀.₅GaO₃": 11.0}, "atoms_held": [2, 5, 9, 12, 16, 19, 22, 25, 29, 32, 36, 39, 44, 47, 50, 53, 58, 61, 64, 67, 71, 74, 78, 81, 85, 88, 93, 96, 100, 103, 107, 110, 113, 116, 121, 124, 127, 130, 135, 138], "structure_before_relaxing_A": {"symbols": ["O", "O", "O", "O", "O", "O", "O", "O", "O", "O", "O", "O", "O", "O", "O", "O", "O", "O", "O", "O", "O", "O", "O", "O", "O", "O", "O", "O", "O", "O", "O", "O", "O", "O", "O", "O", "O", "O", "O", "O", "O", "O", "Al", "Al", "Al", "Al", "Ga", "Ga", "Ga", "Ga", "Ga", "Ga", "Ga", "Ga", "Ga", "Ga", "Ga", "Ga", "Ga", "Ga", "Ga", "Ga", "Ga", "Ga", "Ga", "Ga", "Ga", "Ga", "Ga", "Ga", "O", "O", "O", "O", "O", "O", "O", "O", "O", "O", "O", "O", "O", "O", "O", "O", "O", "O", "O", "O", "O", "O", "O", "O", "O", "O", "O", "O", "O", "O", "O", "O", "O", "O", "O", "O", "O", "O", "O", "O", "O", "O", "In", "In", "In", "In", "In", "In", "In", "Al", "Al", "Al", "Al", "Al", "Al", "Al", "Ga", "Ga", "Ga", "Ga", "Ga", "Ga", "Ga", "Ga", "Ga", "Ga", "Ga", "Ga", "Ga", "Ga"], "cell": [[5.785, 0.0, 0.0], [-2.9179, 11.843862, 0.0], [0.0, 0.0, 21.570994]], "positions": [[0.157082, 1.990999, 0.0], [0.157082, 1.990999, 3.017484], [0.157082, 1.990999, 6.034968], [0.157082, 1.990999, 9.052452], [2.77587, 2.116999, 3.017484], [2.77587, 2.116999, 6.034968], [2.77587, 2.116999, 9.052452], [0.026928, 5.853687, 0.0], [0.026928, 5.853687, 3.017484], [0.026928, 5.853687, 6.034968], [0.026928, 5.853687, 9.052452], [2.831387, 5.894978, 3.017484], [2.831387, 5.894978, 6.034968], [2.831387, 5.894978, 9.052452], [0.114387, 9.785463, 0.0], [0.114387, 9.785463, 3.017484], [0.114387, 9.785463, 6.034968], [0.114387, 9.785463, 9.052452], [2.722528, 9.902598, 3.017484], [2.722528, 9.902598, 6.034968], [2.722528, 9.902598, 9.052452], [4.29579, 0.057468, 1.508742], [4.29579, 0.057468, 4.526226], [4.29579, 0.057468, 7.54371], [1.608932, 3.893944, 1.508742], [1.608932, 3.893944, 4.526226], [1.608932, 3.893944, 7.54371], [1.608932, 3.893944, 10.561194], [4.114843, 3.992403, 1.508742], [4.114843, 3.992403, 4.526226], [4.114843, 3.992403, 7.54371], [-1.323788, 7.848258, 1.508742], [-1.323788, 7.848258, 4.526226], [-1.323788, 7.848258, 7.54371], [-1.323788, 7.848258, 10.561194], [1.297678, 7.954128, 1.508742], [1.297678, 7.954128, 4.526226], [1.297678, 7.954128, 7.54371], [-1.413045, 11.827394, 1.508742], [-1.413045, 11.827394, 4.526226], [-1.413045, 11.827394, 7.54371], [-1.413045, 11.827394, 10.561194], [2.962351, 4.040322, 0.0], [2.962351, 4.040322, 3.017484], [2.962351, 4.040322, 6.034968], [2.962351, 4.040322, 9.052452], [-0.109235, 7.778723, 3.017484], [-0.109235, 7.778723, 6.034968], [-0.109235, 7.778723, 9.052452], [1.374997, 1.91109, 1.508742], [1.374997, 1.91109, 4.526226], [1.374997, 1.91109, 7.54371], [1.513877, 9.958215, 1.508742], [1.513877, 9.958215, 4.526226], [1.513877, 9.958215, 7.54371], [1.513877, 9.958215, 10.561194], [4.33982, 1.100389, 0.0], [4.33982, 1.100389, 3.017484], [4.33982, 1.100389, 6.034968], [4.33982, 1.100389, 9.052452], [-1.459147, 10.781283, 3.017484], [-1.459147, 10.781283, 6.034968], [-1.459147, 10.781283, 9.052452], [-0.02691, 4.808947, 1.508742], [-0.02691, 4.808947, 4.526226], [-0.02691, 4.808947, 7.54371], [2.86665, 6.941329, 1.508742], [2.86665, 6.941329, 4.526226], [2.86665, 6.941329, 7.54371], [2.86665, 6.941329, 10.561194], [0.189164, 1.822475, 12.134022], [0.189164, 1.822475, 15.279679], [0.189164, 1.822475, 18.425336], [2.667017, 1.848464, 12.134022], [2.667017, 1.848464, 15.279679], [2.667017, 1.848464, 18.425336], [2.667017, 1.848464, -0.0], [0.057012, 5.739548, 12.134022], [0.057012, 5.739548, 15.279679], [0.057012, 5.739548, 18.425336], [2.810088, 6.104313, 12.134022], [2.810088, 6.104313, 15.279679], [2.810088, 6.104313, 18.425336], [2.810088, 6.104313, -0.0], [0.200083, 9.995397, 12.134022], [0.200083, 9.995397, 15.279679], [0.200083, 9.995397, 18.425336], [2.677936, 10.021386, 12.134022], [2.677936, 10.021386, 15.279679], [2.677936, 10.021386, 18.425336], [2.677936, 10.021386, -0.0], [4.326392, 0.047784, 10.561194], [4.326392, 0.047784, 13.706851], [4.326392, 0.047784, 16.852508], [4.326392, 0.047784, 19.998165], [1.47688, 3.6775, 13.706851], [1.47688, 3.6775, 16.852508], [1.47688, 3.6775, 19.998165], [4.273109, 3.82631, 10.561194], [4.273109, 3.82631, 13.706851], [4.273109, 3.82631, 16.852508], [4.273109, 3.82631, 19.998165], [-1.406009, 8.017552, 13.706851], [-1.406009, 8.017552, 16.852508], [-1.406009, 8.017552, 19.998165], [1.39022, 8.166361, 10.561194], [1.39022, 8.166361, 13.706851], [1.39022, 8.166361, 16.852508], [1.39022, 8.166361, 19.998165], [-1.459293, 11.796078, 13.706851], [-1.459293, 11.796078, 16.852508], [-1.459293, 11.796078, 19.998165], [2.935683, 3.978093, 12.134022], [2.935683, 3.978093, 15.279679], [2.935683, 3.978093, 18.425336], [-0.068583, 7.865769, 12.134022], [-0.068583, 7.865769, 15.279679], [-0.068583, 7.865769, 18.425336], [-0.068583, 7.865769, -0.0], [1.294786, 1.757422, 10.561194], [1.294786, 1.757422, 13.706851], [1.294786, 1.757422, 16.852508], [1.294786, 1.757422, 19.998165], [1.572313, 10.08644, 13.706851], [1.572313, 10.08644, 16.852508], [1.572313, 10.08644, 19.998165], [4.327583, 1.006101, 12.134022], [4.327583, 1.006101, 15.279679], [4.327583, 1.006101, 18.425336], [-1.460483, 10.837761, 12.134022], [-1.460483, 10.837761, 15.279679], [-1.460483, 10.837761, 18.425336], [-1.460483, 10.837761, -0.0], [0.007031, 4.76634, 10.561194], [0.007031, 4.76634, 13.706851], [0.007031, 4.76634, 16.852508], [0.007031, 4.76634, 19.998165], [2.860069, 7.077522, 13.706851], [2.860069, 7.077522, 16.852508], [2.860069, 7.077522, 19.998165]]}, "structure_after_relaxing_A": {"symbols": ["O", "O", "O", "O", "O", "O", "O", "O", "O", "O", "O", "O", "O", "O", "O", "O", "O", "O", "O", "O", "O", "O", "O", "O", "O", "O", "O", "O", "O", "O", "O", "O", "O", "O", "O", "O", "O", "O", "O", "O", "O", "O", "Al", "Al", "Al", "Al", "Ga", "Ga", "Ga", "Ga", "Ga", "Ga", "Ga", "Ga", "Ga", "Ga", "Ga", "Ga", "Ga", "Ga", "Ga", "Ga", "Ga", "Ga", "Ga", "Ga", "Ga", "Ga", "Ga", "Ga", "O", "O", "O", "O", "O", "O", "O", "O", "O", "O", "O", "O", "O", "O", "O", "O", "O", "O", "O", "O", "O", "O", "O", "O", "O", "O", "O", "O", "O", "O", "O", "O", "O", "O", "O", "O", "O", "O", "O", "O", "O", "O", "In", "In", "In", "In", "In", "In", "In", "Al", "Al", "Al", "Al", "Al", "Al", "Al", "Ga", "Ga", "Ga", "Ga", "Ga", "Ga", "Ga", "Ga", "Ga", "Ga", "Ga", "Ga", "Ga", "Ga"], "cell": [[5.785, 0.0, 0.0], [-2.9179, 11.843862, 0.0], [0.0, 0.0, 21.570994]], "positions": [[0.192752, 1.896107, -0.118897], [0.162211, 1.989467, 2.99176], [0.157082, 1.990999, 6.034968], [0.202619, 1.905286, 9.130793], [2.770786, 2.103057, 3.015797], [2.77587, 2.116999, 6.034968], [2.755341, 2.066581, 9.084735], [0.044164, 5.741373, -0.036443], [0.021082, 5.84042, 2.996293], [0.026928, 5.853687, 6.034968], [0.047194, 5.886042, 9.056369], [2.803506, 5.859704, 3.031216], [2.831387, 5.894978, 6.034968], [2.812123, 5.869411, 9.064315], [0.178324, 9.947513, -0.102457], [0.12372, 9.796029, 3.005063], [0.114387, 9.785463, 6.034968], [0.124649, 9.818038, 9.050453], [2.717028, 9.948198, 3.007114], [2.722528, 9.902598, 6.034968], [2.724585, 9.943564, 9.07864], [4.312275, 0.089872, 1.476418], [4.29579, 0.057468, 4.526226], [4.306287, 0.075727, 7.554567], [1.59838, 3.852077, 1.485113], [1.608932, 3.893944, 4.526226], [1.59915, 3.879716, 7.545171], [1.547867, 3.768247, 10.459986], [4.087802, 3.96817, 1.521781], [4.114843, 3.992403, 4.526226], [4.117927, 3.986228, 7.518613], [-1.411529, 7.873516, 1.640798], [-1.323788, 7.848258, 4.526226], [-1.332128, 7.842677, 7.521576], [-1.367133, 7.916975, 10.433574], [1.347179, 7.995089, 1.578501], [1.297678, 7.954128, 4.526226], [1.305289, 7.963589, 7.537279], [-1.414798, 11.808792, 1.482531], [-1.413045, 11.827394, 4.526226], [-1.408555, 11.815725, 7.54632], [-1.430196, 11.834235, 10.602945], [2.928909, 3.97636, 0.032612], [2.953269, 4.009064, 3.036235], [2.962351, 4.040322, 6.034968], [2.941308, 3.988929, 8.988881], [-0.101228, 7.79117, 3.049743], [-0.109235, 7.778723, 6.034968], [-0.096149, 7.829177, 8.999379], [1.357961, 1.867857, 1.452919], [1.374997, 1.91109, 4.526226], [1.362517, 1.881086, 7.569102], [1.566338, 10.014507, 1.460767], [1.513877, 9.958215, 4.526226], [1.52363, 9.987563, 7.559775], [1.565431, 10.020282, 10.629879], [4.337847, 1.077807, -0.079843], [4.342025, 1.096594, 3.007678], [4.33982, 1.100389, 6.034968], [4.346369, 1.100223, 9.085317], [-1.446203, 10.785184, 3.00813], [-1.459147, 10.781283, 6.034968], [-1.448558, 10.803862, 9.083505], [-0.043611, 4.753938, 1.509437], [-0.02691, 4.808947, 4.526226], [-0.030525, 4.8206, 7.550536], [2.843605, 6.891534, 1.521728], [2.86665, 6.941329, 4.526226], [2.862958, 6.930848, 7.550183], [2.864643, 6.9927, 10.520625], [0.201034, 1.881033, 12.150693], [0.189164, 1.822475, 15.279679], [0.187086, 1.876327, 18.421804], [2.686401, 1.893456, 12.12486], [2.667017, 1.848464, 15.279679], [2.679681, 1.873275, 18.427201], [2.748196, 2.049936, -0.067571], [0.023826, 5.68549, 12.133999], [0.057012, 5.739548, 15.279679], [-0.007739, 5.678232, 18.453533], [2.818647, 6.12296, 12.151598], [2.810088, 6.104313, 15.279679], [2.762494, 6.086119, 18.395311], [2.810735, 5.891443, -0.049055], [0.181992, 9.951507, 12.188764], [0.200083, 9.995397, 15.279679], [0.196863, 9.968738, 18.42735], [2.717938, 9.977942, 12.213149], [2.677936, 10.021386, 15.279679], [2.681128, 10.027827, 18.406687], [2.713669, 9.973847, -0.120023], [4.306714, 0.069694, 10.601276], [4.328382, 0.043911, 13.706969], [4.326392, 0.047784, 16.852508], [4.322229, 0.039455, 19.973853], [1.501991, 3.689617, 13.693364], [1.47688, 3.6775, 16.852508], [1.54578, 3.740564, 20.101849], [4.190329, 3.927818, 10.367652], [4.269548, 3.805056, 13.69041], [4.273109, 3.82631, 16.852508], [4.150129, 3.900738, 20.198276], [-1.395474, 8.006728, 13.695091], [-1.406009, 8.017552, 16.852508], [-1.449817, 7.947635, 19.993184], [1.336019, 8.026247, 10.492875], [1.370993, 8.15153, 13.699535], [1.39022, 8.166361, 16.852508], [1.381398, 8.110195, 19.992555], [-1.44847, 11.824763, 13.718468], [-1.459293, 11.796078, 16.852508], [-1.427932, 11.851431, 19.962383], [2.976792, 4.024796, 12.073549], [2.935683, 3.978093, 15.279679], [2.965187, 3.995727, 18.471487], [-0.09809, 7.805759, 12.088732], [-0.068583, 7.865769, 15.279679], [-0.079744, 7.812821, 18.438532], [-0.121822, 7.820596, 0.009356], [1.359601, 1.833866, 10.622861], [1.309989, 1.79075, 13.727162], [1.294786, 1.757422, 16.852508], [1.350297, 1.828995, 19.95409], [1.554167, 10.065746, 13.732575], [1.572313, 10.08644, 16.852508], [1.551678, 10.048509, 19.942302], [4.347997, 1.039737, 12.164408], [4.327583, 1.006101, 15.279679], [4.342012, 1.01436, 18.415913], [-1.447911, 10.850008, 12.166439], [-1.460483, 10.837761, 15.279679], [-1.452974, 10.831201, 18.419978], [-1.456011, 10.840904, -0.081971], [-0.000191, 4.775459, 10.51959], [0.009531, 4.745848, 13.715472], [0.007031, 4.76634, 16.852508], [-0.023188, 4.700634, 20.038681], [2.855781, 7.089383, 13.716099], [2.860069, 7.077522, 16.852508], [2.82733, 6.972502, 20.01727]]}}, "run_times": ["r²SCAN relaxation of a strained layer in the DFT code, 2 runs (20 atoms): 24 to 49 s each on 16 vCPUs (AMD EPYC).", "r²SCAN bands and permittivity of a strained layer in the DFT code, 2 runs (20 atoms): 102 to 200 s each on 16 vCPUs (AMD EPYC, Intel Xeon).", "r²SCAN, HSE06, dielectric-dependent hybrid and spin–orbit levels of a strained layer in the DFT code, 2 runs (20 atoms): 73 to 144 s each on 16 vCPUs (AMD EPYC).", "r²SCAN relaxation of the superlattice (140 atoms): 188 s on 16 vCPUs (Intel Xeon)."]}